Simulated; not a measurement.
{"formula": "La2RhPt4Ga3", "space_group": "P-4m2", "property": "orbital make-up of the electronic states", "method": {"name": "r²SCAN, with Löwdin's projections of the states", "program": "our DFT code", "known_error": "In our tests on 61 crystals, our DFT code and VASP agreed within 0.05 eV on a centre and 1 point on a share nine times in ten, but another choice of orbitals often changes a share by 10 to 60% of itself, and typically moves a centre by 0.1 eV, or by 0.3 for an early metal's d and 0.7 for a metal's p."}, "notes": ["Our DFT code projects the states on free atoms' orbitals, made orthogonal by Löwdin's method, and our own script averages over energy, so counts and shares are approximate.", "A shell's centre is the mean energy of the middle 80% of its filled states, over all its element's atoms, and its marks are the means around their 10% and 90% points. Its count includes its share of the bonds, so a formally empty shell has one too.", "Energies are from the Fermi level, and states are counted down to −12 eV, or −17 for La 5d, Ga 4s and Ga 4p. A shell may have gaps between its marks, so its centre is a mean and needn't be a level. Weight in a distant band can pull a mark far out, and the centre too.", "Densities of states are of both spins, and are converged to about 5%, except beside narrow peaks and in dips. Those at the Fermi level are averaged over about 0.1 eV, so beside a steep edge they take in its tail.", "The rest of the states lies in shells that aren't named, such as most elements' outer s, or in no orbital, as between the atoms. Most metals' empty p shells aren't projected on, so their neighbours' counts and shares take in part of that weight.", "The d shell of La is wide enough to take in part of the neighbours' states, so its weight in the filled states and at the Fermi level can be too high.", "The f shell of La is empty in the free atom, so its count is mixed in from other states, and its weight in the filled states and at the Fermi level depends much on the projection.", "These states are calculated without spin–orbit coupling, which would split Pt 5d."], "structure": {"cell": {"a": 4.133, "c": 11.251}, "sites": [["La", "2g", 0, 0.5, 0.2422], ["Rh", "1a", 0, 0, 0], ["Pt", "1c", 0.5, 0.5, 0.5], ["Pt", "1d", 0, 0, 0.5], ["Pt", "2g", 0, 0.5, 0.85], ["Ga", "1b", 0.5, 0.5, 0], ["Ga", "2g", 0, 0.5, 0.6288]], "relaxed_in": "r²SCAN", "starting_structure": "a calculated one from the Alexandria database"}, "values": {"filled_shells": {"La 5d": {"electrons_per_atom": 2.0, "centre_eV": -2.95, "lower_mark_eV": -6.7, "upper_mark_eV": -0.4}, "La 4f": {"electrons_per_atom": 0.2, "centre_eV": -2.21, "lower_mark_eV": -4.6, "upper_mark_eV": -0.2}, "Rh 4d": {"electrons_per_atom": 8.4, "centre_eV": -2.0, "lower_mark_eV": -4.4, "upper_mark_eV": -0.5}, "Pt 5d": {"electrons_per_atom": 8.9, "centre_eV": -3.69, "lower_mark_eV": -5.3, "upper_mark_eV": -1.9}, "Ga 4s": {"electrons_per_atom": 1.2, "centre_eV": -7.02, "lower_mark_eV": -8.7, "upper_mark_eV": -1.8}, "Ga 4p": {"electrons_per_atom": 2.1, "centre_eV": -3.44, "lower_mark_eV": -6.0, "upper_mark_eV": -0.6}}, "states_at_the_fermi_level_per_eV_per_atom": 0.68, "mean_states_per_eV_per_atom_in_ranges_from_the_fermi_level": {"−1.5 to 0 eV": 0.72, "−0.3 to 0 eV": 0.67, "0 to 0.3 eV": 0.5, "0 to 1.5 eV": 0.58}, "shares_at_the_fermi_level_percent": {"Rh 4d": 24, "La 5d": 21, "Ga 4p": 19, "Pt 5d": 19, "Ga 4s": 6, "La 4f": 3, "the rest": 9}, "states_at_the_fermi_level_per_eV_per_atom_of_its_element": {"La 5d": 0.7, "La 4f": 0.1, "Rh 4d": 1.62, "Pt 5d": 0.31, "Ga 4s": 0.13, "Ga 4p": 0.43}}, "ground_state": {"method": "r²SCAN", "program": "our DFT code", "energy_above_hull_meV_per_atom": 81, "magnetic_order": "none"}, "notes_on_the_results": {"notes": ["Within 1.5 eV of the Fermi level the density of states, per eV and atom and averaged over about 0.1 eV, is highest (1.19) at −1.15 eV. It stays above half of that from −1.73 to −0.68 eV, which reaches beyond those 1.5 eV. Within 1.5 eV of the Fermi level it is lowest (0.40) at −0.45 eV."]}, "run_times": {"this_property": ["Our DFT code, r²SCAN single point with density of states (10 atoms, 324 k-points, 1,536-point k-mesh for the density of states): 37 s on 16 vCPUs (AMD EPYC)."]}}